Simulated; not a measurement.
{"formula": "La8Si3Te4S", "space_group": "R-3m", "property": "electric field gradients and quadrupole couplings", "method": {"name": "r²SCAN+rVV10", "program": "dft", "known_error": "In our tests on 74 crystals, 83 quadrupole couplings of various elements lay typically 10% from the measured ones, and within 25% four times in five, though small ones can be far off."}, "notes": ["The gradients are for atoms at rest. Vzz is the tensor's principal value of largest size. A coupling is the size of eQVzz/h, for the isotope's tabulated quadrupole moment Q (Stone, IAEA, INDC(NDS)-0833, 2021). A site's number counts its element's sites in the structure's order.", "Spin–orbit coupling is left out, which can move the gradients at and beside Te. In our tests it moved some heavy elements' by next to nothing, and Bi's in Bi₂Se₃ by over half."], "caution": "Some of these results are doubtful; see the notes after them.", "values": {"sites": {"La1": {"Vzz_1e21_V_per_m2": 0.16, "asymmetry": 0.0, "Vzz_axis": "along c", "isotope": "139La", "quadrupole_coupling_size_MHz": 0.789, "highest_NQR_line_MHz": 0.169}, "La2": {"Vzz_1e21_V_per_m2": 6.39, "asymmetry": 0.14, "Vzz_axis": "along its bonds to S and Te", "isotope": "139La", "quadrupole_coupling_size_MHz": 31.8, "highest_NQR_line_MHz": 6.81}, "Si": {"Vzz_1e21_V_per_m2": 0.37, "asymmetry": 0.65}, "Te1": {"Vzz_1e21_V_per_m2": null}, "Te2": {"Vzz_1e21_V_per_m2": 3.21, "asymmetry": 0.89}, "S": {"Vzz_1e21_V_per_m2": 0.43, "asymmetry": 0.0, "isotope": "33S", "quadrupole_coupling_size_MHz": 0.728, "highest_NQR_line_MHz": 0.364}}}, "structure": {"cell": {"a": 8.853, "c": 22.343}, "sites": [["La", "6c", 0, 0, 0.2419], ["La", "18h", 0.1653, 0.8347, 0.0927], ["Si", "9d", 0.5, 0, 0.5], ["Te", "3a", 0, 0, 0], ["Te", "9e", 0.5, 0, 0], ["S", "3b", 0, 0, 0.5]], "relaxed_in": "r²SCAN+rVV10", "starting_structure": "a calculated one from the Alexandria database"}, "ground_state": {"method": "r²SCAN+rVV10", "program": "dft", "energy_above_hull_meV_per_atom": 9, "magnetic_order": "none"}, "notes_on_the_results": {"notes": ["In 10²¹ V/m², Vzz comes out as −0.27 (asymmetry 0.00) at Te1. That isn't given as a value, since it changes much with the k-points.", "At La1, a coarser mesh of k-points changes the gradient by 13%.", "At Si, Te2 and S, a coarser mesh of k-points may change the gradient by up to a quarter, or by 0.04 × 10²¹ V/m² where it is small.", "Where the asymmetry is near 1, Vzz's sign and axis say little."]}, "run_times": {"this_property": ["r²SCAN+rVV10 single point with electric field gradients, 2 runs (16 atoms): 19 s (6×6×6 k-mesh) and 39 s (432 k-points) on 16 vCPUs (Intel Xeon)."]}}